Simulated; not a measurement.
{"formula": "Cs2ReBr5Cl", "space_group": "I4mm", "property": "electric field gradients and quadrupole couplings", "method": {"name": "r²SCAN+rVV10", "program": "dft", "known_error": "In our tests on 74 crystals, none a known magnet or with a U, 83 quadrupole couplings lay typically 10% from the measured ones, but small ones can be far off, and in four salts with nearly degenerate d orbitals Fe's Mössbauer splittings were mostly 1.6 to 3 times too large."}, "notes": ["The gradients are for atoms at rest. Vzz is the tensor's principal value of largest size. A coupling is the size of eQVzz/h, for the isotope's tabulated quadrupole moment Q (Stone, IAEA, INDC(NDS)-0833, 2021). A site's number counts its element's sites in the structure's order. The gradients are calculated with harder PAW data than usual, which can change the gradients at elements other than Re by about a tenth.", "Spin–orbit coupling is left out, which can move the gradients at and beside Re. In our tests it moved some heavy elements' by next to nothing, and Bi's in Bi₂Se₃ by over half.", "The gradients are those of the magnetic state, whose order, uneven filling of the orbitals or slight distortion can give a site a gradient or an asymmetry that the structure's symmetry forbids. Where it makes a site's atoms differ, the largest is given. An NQR line leaves out the hyperfine field of that order, which would split it.", "The remaining notes are on the crystal's structure and ground state.", "Without a U, the gap in r²SCAN+rVV10 of a compound with moments on an open d shell can be several times too narrow.", "With spin–orbit coupling a gap in r²SCAN+rVV10 is usually too narrow, so it needn't be nearer the real one than the gap without.", "The magnetic orders were compared without spin–orbit coupling, which is strong on Re, and can change which is lowest.", "r²SCAN+rVV10 can choose the wrong magnetic order, or give one to a crystal that really has none."], "values": {"sites": {"Cs": {"Vzz_1e21_V_per_m2": 0.96, "asymmetry": 0.03, "isotope": "133Cs", "quadrupole_coupling_size_MHz": 0.08, "highest_NQR_line_MHz": 0.017}, "Re": {"Vzz_1e21_V_per_m2": -3.67, "asymmetry": 0.0, "Vzz_axis": "along c (along its bonds to Br and Cl)", "isotope": "187Re", "quadrupole_coupling_size_MHz": 172, "highest_NQR_line_MHz": 51.6}, "Br1": {"Vzz_1e21_V_per_m2": 31.6, "asymmetry": 0.0, "isotope": "79Br", "quadrupole_coupling_size_MHz": 236, "highest_NQR_line_MHz": 118}, "Br2": {"Vzz_1e21_V_per_m2": 32.3, "asymmetry": 0.0, "isotope": "79Br", "quadrupole_coupling_size_MHz": 241, "highest_NQR_line_MHz": 120}, "Cl": {"Vzz_1e21_V_per_m2": 14.7, "asymmetry": 0.0, "isotope": "35Cl", "quadrupole_coupling_size_MHz": 28.9, "highest_NQR_line_MHz": 14.5}}}, "structure": {"cell": {"a": 7.463, "c": 10.616}, "sites": [["Cs", "4b", 0, 0.5, 0], ["Re", "2a", 0, 0, 0.2508], ["Br", "2a", 0, 0, 0.0131], ["Br", "8c", 0.2392, 0.2392, 0.2503], ["Cl", "2a", 0, 0, 0.474]], "relaxed_in": "r²SCAN+rVV10", "starting_structure": "a calculated one from the Alexandria database"}, "ground_state": {"method": "r²SCAN+rVV10", "program": "dft", "energy_above_hull_meV_per_atom": 3, "magnetic_order": "antiferromagnetic"}, "notes_on_the_results": {"notes": ["By Löwdin's projections, Re's d orbitals hold 5.38 electrons, and dxy + dx²−y² − (dxz + dyz)/2 − dz² is +0.03, with z along the axis of Vzz. These counts move charge from anions to cations, so they compare only between sites with like neighbours, and to about 0.03 electron. A positive imbalance makes Vzz more positive, but uneven p orbitals, which aren't counted, often outweigh it."]}, "run_times": {"this_property": ["r²SCAN+rVV10 single point with electric field gradients (18 atoms, 64 k-points, spin-polarised, 800 eV cutoff): 2.7 min on 16 vCPUs (Intel Xeon).", "r²SCAN+rVV10 single point (18 atoms, 64 k-points, spin-polarised): 47 s on 16 vCPUs (Intel Xeon).", "Together these used 55 vCPU-minutes."]}}